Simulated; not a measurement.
{"formula": "NaMoO3(IO3)", "space_group": "P2_1", "property": "electric field gradients and quadrupole couplings", "method": {"name": "r²SCAN", "program": "dft", "known_error": "In our tests on 74 crystals, 83 quadrupole couplings of various elements lay typically 10% from the measured ones, and within 25% four times in five, though small ones can be far off."}, "notes": ["The gradients are for atoms at rest. Vzz is the tensor's principal value of largest size. A coupling is the size of eQVzz/h, for the isotope's tabulated quadrupole moment Q (Stone, IAEA, INDC(NDS)-0833, 2021). A site's number counts its element's sites in the structure's order.", "Spin–orbit coupling is left out, which can move the gradients at and beside I. In our tests it moved some heavy elements' by next to nothing, and Bi's in Bi₂Se₃ by over half.", "The remaining notes are on the crystal's structure and ground state.", "The gap in r²SCAN is typically 20 to 30% too narrow, by our tests."], "caution": "Some of these results are doubtful; see the notes after them.", "structure": {"cell": {"a": 5.426, "b": 5.498, "c": 9.244, "beta": 102.87}, "sites": [["Na", "2a", -0.001, 0, 0.3949], ["Mo", "2a", 0.2412, 0.1465, 0.9732], ["I", "2a", 0.4378, 0.4104, 0.3286], ["O", "2a", 0.0014, 0.9321, 0.9752], ["O", "2a", 0.1645, 0.2548, 0.795], ["O", "2a", 0.2359, 0.8332, 0.6121], ["O", "2a", 0.3182, 0.1428, 0.2139], ["O", "2a", 0.3233, 0.3118, 0.4877], ["O", "2a", 0.4993, 0.4492, 0.0343]], "relaxed_in": "r²SCAN", "starting_structure": "a calculated one from the Open Quantum Materials Database"}, "values": {"sites": {"Na": {"Vzz_1e21_V_per_m2": 0.85, "asymmetry": 0.76, "isotope": "23Na", "quadrupole_coupling_size_MHz": 2.15, "highest_NQR_line_MHz": 1.17}, "Mo": {"Vzz_1e21_V_per_m2": -6.55, "asymmetry": 0.8, "isotope": "95Mo", "quadrupole_coupling_size_MHz": 3.48, "highest_NQR_line_MHz": 0.952}, "I": {"Vzz_1e21_V_per_m2": -54.2, "asymmetry": 0.21, "Vzz_axis": "at 57° to its shortest bond (to O)", "isotope": "127I", "quadrupole_coupling_size_MHz": 902, "highest_NQR_line_MHz": 268}, "O1": {"Vzz_1e21_V_per_m2": 3.34, "asymmetry": 0.92, "isotope": "17O", "quadrupole_coupling_size_MHz": 2.07, "highest_NQR_line_MHz": 0.553}, "O2": {"Vzz_1e21_V_per_m2": 2.31, "asymmetry": 0.9, "isotope": "17O", "quadrupole_coupling_size_MHz": 1.43, "highest_NQR_line_MHz": 0.385}, "O3": {"Vzz_1e21_V_per_m2": 15.2, "asymmetry": 0.16, "isotope": "17O", "quadrupole_coupling_size_MHz": 9.4, "highest_NQR_line_MHz": 2.81}, "O4": {"Vzz_1e21_V_per_m2": 13.5, "asymmetry": 0.25, "isotope": "17O", "quadrupole_coupling_size_MHz": 8.37, "highest_NQR_line_MHz": 2.48}, "O5": {"Vzz_1e21_V_per_m2": 14.6, "asymmetry": 0.1, "isotope": "17O", "quadrupole_coupling_size_MHz": 9.03, "highest_NQR_line_MHz": 2.7}, "O6": {"Vzz_1e21_V_per_m2": 3.63, "asymmetry": 0.57, "isotope": "17O", "quadrupole_coupling_size_MHz": 2.25, "highest_NQR_line_MHz": 0.638}}}, "ground_state": {"method": "r²SCAN", "program": "dft", "energy_above_hull_meV_per_atom": 9, "magnetic_order": "none"}, "notes_on_the_results": {"notes": ["By Löwdin's projections, I's p orbital along the axis of Vzz holds 1.19 electrons, and the two across it 0.84 each on average. These counts move charge from anions to cations, so they compare only between sites with like neighbours, and to about 0.03 electron. In our tests such counts followed large changes of a gradient, but not always those of about 10%.", "Where the asymmetry is near 1, Vzz's sign and axis say little."]}, "run_times": {"this_property": ["r²SCAN single point with electric field gradients (18 atoms, 140 k-points): 25 s on 16 vCPUs (Intel Xeon).", "r²SCAN single point (18 atoms, 140 k-points): 11 s on 16 vCPUs (AMD EPYC).", "Together these used 9.6 vCPU-minutes."]}}